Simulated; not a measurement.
{"formula": "Sc4NiCu2Ga", "space_group": "R-3m", "property": "optical response and colour of a metal", "method": {"name": "r²SCAN", "program": "dft", "known_error": "In our tests on 21 metals, its reflectance near 633 nm missed the measured one by 4 percentage points in the median, but by 19 to 28 in copper, TiN and AuAl₂, and in an earlier test by 38 in VN."}, "notes": ["The spectrum is that of independent particles, without local fields or spin–orbit coupling. The free electrons' damping isn't calculated, but taken as 0.1 eV. The transitions between bands are smeared by 0.1 eV, and their lifetimes, which would smooth peaks and dips, are left out.", "A reflectance is a flat surface's at normal incidence, and the colour is that of its mirror reflection in daylight. They and ε are means over polarisations. The film is free-standing and has that mean ε, and the sunlight is AM1.5G. The sphere is far smaller than the wavelength, and a value for a range is a mean over photon energy.", "r²SCAN puts the filled d bands of Cu too high, so any transitions from them begin too low, in a true metal by some tenths of an eV.", "The lowest plasmon is taken as the first energy at which ε₁ rises through zero with an ε₂ under 2, or under 5 if that zero is sharp. The strongest peak of energy loss can lie far higher. Over 8 eV ε₁ often grazes zero, so the plasmon can be many eV wide, and another zero could have counted. Its energy hasn't been tested against measurement."], "structure": {"cell": {"a": 4.588, "c": 22.429}, "sites": [["Sc", "6c", 0, 0, 0.1199], ["Sc", "6c", 0, 0, 0.3708], ["Ni", "3a", 0, 0, 0], ["Cu", "6c", 0, 0, 0.2468], ["Ga", "3b", 0, 0, 0.5]], "relaxed_in": "r²SCAN", "starting_structure": "a calculated one from the Alexandria database"}, "values": {"unscreened_plasma_energy_of_free_electrons_eV": 4.61, "least_unscreened_plasma_energy_over_polarisations_eV": 4.33, "polarisation_of_plasmon_and_onset": "none, as they are those of the mean ε", "lowest_plasmon_eV": 13.54, "interband_onset_eV": null, "reflectance_percent": {"450 nm": 41, "550 nm": 41, "633 nm": 41, "650 nm": 41}, "permittivity_at_633_nm": {"ε1": 1.4, "ε2": 11}, "interband_ε2": {"0.5 eV": 58, "0.75 eV": 29, "1 eV": 16, "1.25 eV": 11, "1.5 eV": 8.8, "2 eV": 10, "3 eV": 10, "5 eV": 10}, "colour_CIELAB": {"L*": 70, "a*": 0, "b*": 0, "C*": 0}, "sunlight_absorbed_by_an_opaque_piece_percent": 45, "daylight_through_a_10_nm_film_percent": 38, "width_of_hyperbolic_range_eV": 0.0, "absorption_of_a_small_sphere_in_water_um2_per_um3": {"400 to 700 nm": 19, "700 to 1350 nm": 11}, "mean_interband_ε2_from_800_to_2500_nm": 21}, "ground_state": {"method": "r²SCAN", "program": "dft", "energy_above_hull_meV_per_atom": 5, "magnetic_order": "none"}, "notes_on_the_results": {"notes": ["The free electrons' plasma energy is 4.61 eV (4.7 across c and 4.3 along c). The mean ε₁ first rises through zero at 1.74 eV, but with an ε₂ of 9.5 that is too damped to count as a plasmon. The lowest zero that is sharp, or has little loss, is the plasmon at 13.54 eV.", "Up to 8 eV, the mean ε₂ of the transitions between bands has local peaks of 12 at 2.8 eV and 12 at 4.1 eV. It is already over 1 at 0.3 eV, the lowest energy that is looked at, so no onset is given. A clear window, in which it stays under 1 just above the plasmon, is looked for only where the plasmon lies under 5 eV.", "The absorption of a small sphere of it in water has no strong, clear peak between 0.5 and 5 eV, but rises to 49 μm² per μm³ by 5 eV. The sphere's plasmon needs ε₁ near −3.5 and a small ε₂.", "From 4.12 eV to 4.26 eV, ε₁ is negative for one polarisation and positive for another, and that is the widest of several such stretches. But to count as hyperbolic it has to be larger in size than ε₂ in both, and no such range is 0.05 eV wide. Within that stretch it comes nearest at 4.18 eV, where ε is 0.71 + 12i across c and −0.72 + 12i along c."]}, "run_times": {"this_property": ["r²SCAN single point with independent-particle optics (8 atoms, 500 k-points, 124 bands, k·p interpolation between the k-points): 84 s on 4 vCPUs (AMD EPYC)."]}}